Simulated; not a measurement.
{"formula": "Rb2KSn2Cl7", "space_group": "C2/m", "property": "band gap", "method": {"name": "HSE06, without phonons or spin–orbit coupling, but for the values that name the coupling", "program": "dft", "known_error": "In our tests on 31 oxides and halides of Zn, Cd, Ga, In, Ge, Sn or Sb, HSE06's gap was nearly always narrower than the measured one, by 0.55 eV on average."}, "notes": ["HSE06's band edges were sought on its k-mesh, at points where the ground state's bands lie at or near their edges, and where its own levels pointed to a narrower gap. So a place that symmetry doesn't fix is usually taken from those bands, and is only rough.", "The change that spin–orbit coupling makes to the gap is from HSE06 made self-consistent with it.", "If this is a halide perovskite, its gap with the coupling is far too narrow: in our tests by 0.5 eV with germanium, and in static cubic cells by 1.1 to 2.1 with tin and 1.5 with lead.", "Coordinates of k are in the reciprocal axes of the conventional cell."], "caution": "The crystal's structure or ground state is in some doubt; see the notes after the results.", "values": {"band_gap_eV": 3.44, "gap_type": "indirect", "valence_top_at": "zone-boundary point k = (0, 1, 0)", "conduction_bottom_at": "near k = (0, 0.71, 0)", "least_direct_gap_eV": 3.49, "least_direct_gap_at": "near k = (0, 0.76, 0)", "band_gap_with_spin_orbit_eV": 3.3, "least_direct_gap_with_spin_orbit_eV": 3.35}, "structure": {"cell": {"a": 6.725, "b": 8.865, "c": 14.295, "beta": 107.44}, "sites": [["Rb", "4i", 0.1673, 0, 0.361], ["K", "2a", 0, 0, 0], ["Sn", "4i", 0.3945, 0, 0.7962], ["Cl", "2b", 0, 0.5, 0], ["Cl", "4i", 0.3158, 0, 0.5957], ["Cl", "8j", 0.1885, 0.3088, 0.8121]], "relaxed_in": "r²SCAN+rVV10", "starting_structure": "a calculated one from the Alexandria database"}, "ground_state": {"method": "r²SCAN+rVV10", "program": "dft", "energy_above_hull_meV_per_atom": 76, "band_gap_eV": 2.99, "band_gap_with_spin_orbit_eV": 2.86, "magnetic_order": "none"}, "notes_on_the_results": {"notes": ["At their nearest, the two edges' k-points lie 0.20 Å⁻¹ apart.", "The remaining notes are on the crystal's structure and ground state.", "The crystal's relaxation moved far from the starting structure."]}, "run_times": {"this_property": ["HSE06 single point with band energies, 2 runs (12 atoms): 19 s (30 k-points, bands at 5 k-points) and 23 s (9 k-points, bands at 4 k-points) on 16 vCPUs (Intel Xeon).", "HSE06+SOC single point with band energies (12 atoms, 9 k-points, bands at 4 k-points): 61 s on 16 vCPUs (Intel Xeon).", "Together these used 27 vCPU-minutes."]}}